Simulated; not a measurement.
{"formula": "HgNpGe2O8", "space_group": "C2/m", "property": "band gap", "method": {"name": "HSE06, without phonons or spin–orbit coupling", "program": "dft", "known_error": "We have no test on such magnets, and in our tests on four magnetic dioxides of actinides HSE06 missed the measured gap by 0.3 eV on average."}, "notes": ["Whether the gap is direct is judged in the zone of the magnetic cell, which is twice as large as the crystal's primitive cell and folds its bands.", "Spin–orbit coupling, which is left out, splits a partly filled f shell, and may change this gap markedly.", "The remaining notes are on the crystal's structure and ground state.", "A partly filled 5f shell has several states in r²SCAN, and a calculation can end in one that is up to 0.1 eV per atom above the lowest, with another gap and another ranking of the magnetic orders.", "The ground state's moments on neptunium are the spins alone, without the orbital moments that spin–orbit coupling brings. The real moments on neptunium, and their order, may be quite different, or they may vanish.", "r²SCAN puts the filled 5f levels of neptunium too high and the empty ones too low, so the real gap may be much wider than r²SCAN's, as it was by 1.5 to 2 eV in our tests of three dioxides.", "r²SCAN can choose the wrong magnetic order, or give one to a crystal that really has none."], "values": {"band_gap_eV": 2.99, "gap_type": "direct", "least_direct_gap_eV": 2.99, "band_gap_with_spin_orbit_eV": null}, "structure": {"cell": {"a": 8.972, "b": 5.765, "c": 7.879, "beta": 100.2}, "sites": [["Hg", "2a", 0, 0, 0], ["Np", "2c", 0, 0, 0.5], ["Ge", "4i", 0.3219, 0, 0.277], ["O", "4i", 0.2106, 0, 0.4412], ["O", "4i", 0.2245, 0, 0.0688], ["O", "8j", 0.0598, 0.2541, 0.6871]], "relaxed_in": "r²SCAN", "starting_structure": "a calculated one from the Alexandria database"}, "ground_state": {"method": "r²SCAN", "program": "dft", "energy_above_hull_meV_per_atom": 99, "band_gap_eV": 1.78, "band_gap_with_spin_orbit_eV": 1.65, "magnetic_order": "antiferromagnetic"}, "notes_on_the_results": {"notes": ["HSE06 with spin–orbit coupling isn't set up here for magnets. The change that the coupling makes in r²SCAN would leave a gap of 2.85 eV, but what it does to this partly filled shell there needn't hold in HSE06."]}, "run_times": {"this_property": ["HSE06 single point with band energies, 2 runs (24 atoms, 24 k-points, bands at 5 k-points, spin-polarised): 15 min each on 16 vCPUs (Intel Xeon).", "PBEsol+U single point, 2 runs (24 atoms, 12 k-points, spin-polarised): 30 to 37 s each on 4 vCPUs (Intel Xeon).", "PBEsol+U search for the lowest filling of the orbitals (24 atoms, 12 k-points, spin-polarised, light settings): 36 s on 4 vCPUs (Intel Xeon).", "Together these used 8.0 vCPU-hours."]}}